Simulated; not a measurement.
{"material": "TiN(001) on Zr-ended ZrB₂(0001) (aluminium diboride structure)", "family": "metal films on borides", "design": {"metal": "TiN(001)", "substrate": "ZrB2(0001):Zr"}, "interface": "TiN(001) on Zr-ended ZrB₂(0001) (aluminium diboride structure)", "metal_structure": "rock salt", "model": "A clean film on a clean face, at 0 K. It is strained to a common cell with at least six of its atoms to a layer, and never to a smaller one or a multiple of that, even where the two lattices match, so it usually meets the face at many different sites. The work of adhesion is the work to part them, or twice the metal's surface energy if that is less. The contact angle follows from it by the Young–Dupré equation.", "method": "r²SCAN+rVV10 with PAW at 450 eV, in the DFT code. The learned potential PET-MAD searched for the face's reconstruction and the film's placing, and DFT relaxed the lowest that it found, with the ceramic's lower half held and the film's outer layers rigid. There is no dipole correction. Each material's crystal and surface energy, and an insulator's band edges, were calculated once beforehand, and aren't among this design's timed runs.", "check_against_measurements": {"summary": "The work of adhesion was compared with published wetting, mostly read at second hand (Samsonov 1973, Passerone 2006 and 2007, and others). Nearly all is of liquid drops, whose works were divided by 0.78, the median ratio of the liquids' measured tensions to the calculated surface energies. On 18 pairs, changes were 1.21 J/m² off, against 1.36 for predicting none. All 18 were calculated to wet fully, though 13 were measured at over 90°, perhaps on oxidised faces. Each value is then twice the metal's surface energy, whatever the substrate. With one disputed pair, Cu on TiB₂, the method is no better than predicting no change. The height is unchecked. Those pairs are all on TiB₂, ZrB₂ and HfB₂, so the other borides are unchecked, as are films of Sb, Bi and compounds.", "properties": {"work of adhesion": {"bar": "missed, with an error in a change of 1.21 J/m² where at most 0.45 was allowed, and 55% of signs right where 80% were needed", "least_change_taken_as_resolved": "1.3 J/m²"}}}, "warnings": ["The film is perfectly ordered, and none of its elements is let gather at a face. Its contact angle is only formal."], "caution": "Some of these results are doubtful; see the notes after them.", "work_of_adhesion_J_per_m2": 2.86, "work_to_part_J_per_m2": 2.86, "work_to_part_before_sides_relax_J_per_m2": 3.35, "work_to_part_by_PET_MAD_J_per_m2": 2.13, "given_back_as_sides_relax_J_per_m2": {"film": 0.33, "ceramic": 0.16}, "contact_angle_degrees": 53, "metal_surface_energy_J_per_m2": 1.78, "ceramic_surface_energy_mean_of_both_faces_J_per_m2": 4.35, "first_layer_above_highest_ceramic_atom_angstrom": 2.3, "first_layer_to_nearest_ceramic_atom": {"N–B": {"least_angstrom": 3.76, "mean_angstrom": 4.11, "film_atoms": 11, "film_atoms_near_the_least": 5, "near_means_within_angstrom": 0.35}, "N–Zr": {"least_angstrom": 2.33, "mean_angstrom": 2.45, "film_atoms": 11, "film_atoms_near_the_least": 10, "near_means_within_angstrom": 0.35}, "Ti–B": {"least_angstrom": 4.22, "mean_angstrom": 4.27, "film_atoms": 11, "film_atoms_near_the_least": 11, "near_means_within_angstrom": 0.35}, "Ti–Zr": {"least_angstrom": 2.69, "mean_angstrom": 2.85, "film_atoms": 11, "film_atoms_near_the_least": 11, "near_means_within_angstrom": 0.35}}, "in_the_top_angstrom_of_a_cell_of_the_bare_face": "1 Zr", "area_angstrom2": 104.0, "film_principal_strains": [0.059, 0.0005], "angle_as_laid_between_film_shortest_in_plane_bond_and_face_shortest_repeat_degrees": 3.2, "k_mesh": [3, 3, 1], "structure_relaxed_by_PET_MAD": {"cell_angstrom": [[-9.492, 0.0, 0.0], [3.164, -10.96, 0.0], [0.0, 0.0, 28.462]], "elements": ["B", "B", "B", "B", "B", "B", "B", "B", "B", "B", "B", "B", "B", "B", "B", "B", "B", "B", "B", "B", "B", "B", "B", "B", "Zr", "Zr", "Zr", "Zr", "Zr", "Zr", "Zr", "Zr", "Zr", "Zr", "Zr", "Zr", "B", "B", "B", "B", "B", "B", "B", "B", "B", "B", "B", "B", "B", "B", "B", "B", "B", "B", "B", "B", "B", "B", "B", "B", "Zr", "Zr", "Zr", "Zr", "Zr", "Zr", "Zr", "Zr", "Zr", "Zr", "Zr", "Zr", "B", "B", "B", "B", "B", "B", "B", "B", "B", "B", "B", "B", "B", "B", "B", "B", "B", "B", "B", "B", "B", "B", "B", "B", "Zr", "Zr", "Zr", "Zr", "Zr", "Zr", "Zr", "Zr", "Zr", "Zr", "Zr", "Zr", "Ti", "Ti", "Ti", "Ti", "Ti", "Ti", "Ti", "Ti", "Ti", "Ti", "Ti", "N", "N", "N", "N", "N", "N", "N", "N", "N", "N", "N", "Ti", "Ti", "Ti", "Ti", "Ti", "Ti", "Ti", "Ti", "Ti", "Ti", "Ti", "N", "N", "N", "N", "N", "N", "N", "N", "N", "N", "N", "Ti", "Ti", "Ti", "Ti", "Ti", "Ti", "Ti", "Ti", "Ti", "Ti", "Ti", "N", "N", "N", "N", "N", "N", "N", "N", "N", "N", "N", "Ti", "Ti", "Ti", "Ti", "Ti", "Ti", "Ti", "Ti", "Ti", "Ti", "Ti", "N", "N", "N", "N", "N", "N", "N", "N", "N", "N", "N"], "positions_angstrom": [[-4.745, -6.394, 5.5], [-6.327, -3.653, 5.5], [-7.909, -0.913, 5.5], [-1.581, -6.394, 5.5], [-3.163, -3.653, 5.5], [-4.745, -0.913, 5.5], [-3.163, -9.134, 5.5], [1.583, -6.394, 5.5], [0.001, -3.653, 5.5], [-1.581, -0.913, 5.5], [0.001, -9.134, 5.5], [-6.327, -9.134, 5.5], [-3.165, -7.306, 5.5], [-4.747, -4.566, 5.5], [-6.328, -1.826, 5.5], [-0.001, -7.306, 5.5], [-1.583, -4.566, 5.5], [-3.165, -1.826, 5.5], [-1.583, -10.046, 5.5], [-6.328, -7.306, 5.5], [-7.91, -4.566, 5.5], [-0.001, -1.826, 5.5], [1.581, -10.046, 5.5], [-4.746, -10.046, 5.5], [-4.746, -8.22, 7.142], [-6.328, -5.48, 7.142], [-7.91, -2.74, 7.142], [-1.582, -8.22, 7.142], [-3.164, -5.48, 7.142], [-4.746, -2.74, 7.142], [-3.164, -10.96, 7.142], [1.582, -8.22, 7.142], [0.0, -5.48, 7.142], [-1.582, -2.74, 7.142], [0.0, -10.96, 7.142], [-6.328, -10.96, 7.142], [-4.746, -6.394, 8.954], [-6.328, -3.653, 8.954], [-7.91, -0.913, 8.954], [-1.582, -6.394, 8.954], [-3.164, -3.653, 8.954], [-4.746, -0.913, 8.954], [-3.164, -9.134, 8.954], [1.582, -6.394, 8.954], [0.0, -3.653, 8.954], [-1.582, -0.913, 8.954], [0.0, -9.134, 8.954], [-6.328, -9.134, 8.954], [-3.164, -7.307, 8.954], [-4.746, -4.567, 8.954], [-6.328, -1.827, 8.954], [0.0, -7.307, 8.954], [-1.582, -4.567, 8.954], [-3.164, -1.827, 8.954], [-1.582, -10.047, 8.954], [-6.328, -7.307, 8.954], [-7.91, -4.567, 8.954], [0.0, -1.827, 8.954], [1.582, -10.047, 8.954], [-4.746, -10.047, 8.954], [-4.736, -8.218, 10.727], [-6.321, -5.477, 10.736], [-7.916, -2.741, 10.737], [-1.564, -8.214, 10.73], [-3.152, -5.473, 10.736], [-4.758, -2.745, 10.737], [-6.332, -0.003, 10.733], [1.586, -8.215, 10.733], [0.013, -5.472, 10.737], [-1.592, -2.744, 10.736], [-3.182, -0.004, 10.73], [-0.01, -0.0, 10.728], [-4.708, -6.397, 12.512], [-6.347, -3.663, 12.535], [-7.941, -0.895, 12.511], [-1.529, -6.371, 12.517], [-3.187, -3.658, 12.535], [-4.79, -0.926, 12.53], [-3.121, -9.128, 12.478], [1.614, -6.396, 12.522], [-0.001, -3.638, 12.528], [-1.633, -0.92, 12.475], [0.004, -9.139, 12.515], [-6.315, -9.131, 12.49], [-3.11, -7.296, 12.472], [-4.742, -4.58, 12.527], [-6.358, -1.822, 12.522], [0.045, -7.29, 12.528], [-1.556, -4.558, 12.534], [-3.214, -1.846, 12.518], [-1.584, -10.038, 12.514], [-6.295, -7.323, 12.509], [-7.888, -4.555, 12.534], [-0.036, -1.819, 12.515], [1.541, -10.049, 12.479], [-4.757, -10.047, 12.491], [-4.545, -8.225, 14.159], [-6.268, -5.598, 14.319], [-7.963, -2.62, 14.318], [-1.466, -8.123, 14.258], [-3.07, -5.504, 14.242], [-4.888, -2.83, 14.324], [-6.393, 0.065, 14.244], [1.649, -8.279, 14.246], [0.149, -5.388, 14.325], [-1.67, -2.709, 14.246], [-3.279, -0.089, 14.261], [-0.198, 0.014, 14.162], [-5.719, -11.274, 16.711], [-9.906, -3.36, 16.754], [-7.112, -4.109, 16.742], [-8.06, -6.968, 16.78], [-8.814, -9.968, 16.736], [-9.612, -12.965, 16.733], [-10.95, -6.219, 16.732], [-11.734, -9.221, 16.735], [-3.003, -12.213, 16.781], [-13.812, -4.87, 16.751], [-5.343, -7.916, 16.709], [-4.927, -13.204, 16.633], [-9.077, -5.184, 16.649], [-6.135, -5.982, 16.634], [-7.03, -8.962, 16.519], [-7.93, -11.843, 15.817], [-11.859, -4.112, 16.46], [-9.891, -8.116, 16.573], [-10.661, -11.066, 16.577], [-5.151, -3.042, 16.649], [-12.632, -7.33, 15.811], [-4.031, -10.223, 16.519], [-4.1, -10.08, 18.728], [-4.974, -13.095, 18.762], [-5.206, -3.096, 18.78], [-6.09, -6.088, 18.761], [-6.968, -9.097, 18.732], [-7.806, -12.084, 18.85], [-9.021, -5.132, 18.78], [-9.897, -8.085, 18.746], [-10.66, -11.101, 18.748], [-11.861, -4.111, 18.724], [-12.749, -7.102, 18.85], [-5.959, -11.104, 18.717], [-9.987, -3.138, 18.774], [-7.113, -4.114, 18.776], [-7.996, -7.092, 18.782], [-8.824, -10.082, 18.756], [-9.669, -13.071, 18.771], [-10.884, -6.116, 18.77], [-11.729, -9.105, 18.756], [-3.066, -12.096, 18.782], [-13.731, -5.09, 18.774], [-5.104, -8.082, 18.717], [-5.962, -11.088, 20.85], [-9.989, -3.117, 20.85], [-7.112, -4.113, 20.85], [-7.975, -7.102, 20.85], [-8.838, -10.091, 20.85], [-9.701, -13.08, 20.85], [-10.852, -6.106, 20.85], [-11.715, -9.095, 20.85], [-3.086, -12.084, 20.85], [-13.728, -5.109, 20.85], [-5.099, -8.098, 20.85], [-4.955, -13.08, 20.85], [-8.982, -5.109, 20.85], [-6.106, -6.106, 20.85], [-6.969, -9.095, 20.85], [-7.832, -12.084, 20.85], [-11.858, -4.113, 20.85], [-9.845, -8.098, 20.85], [-10.708, -11.088, 20.85], [-5.243, -3.117, 20.85], [-12.721, -7.102, 20.85], [-4.092, -10.091, 20.85], [-4.092, -10.091, 22.962], [-4.955, -13.08, 22.962], [-5.243, -3.117, 22.962], [-6.106, -6.106, 22.962], [-6.969, -9.095, 22.962], [-7.832, -12.084, 22.962], [-8.982, -5.109, 22.962], [-9.845, -8.098, 22.962], [-10.708, -11.088, 22.962], [-11.858, -4.113, 22.962], [-12.721, -7.102, 22.962], [-5.962, -11.088, 22.962], [-9.989, -3.117, 22.962], [-7.112, -4.113, 22.962], [-7.975, -7.102, 22.962], [-8.838, -10.091, 22.962], [-9.701, -13.08, 22.962], [-10.852, -6.106, 22.962], [-11.715, -9.095, 22.962], [-3.086, -12.084, 22.962], [-13.728, -5.109, 22.962], [-5.099, -8.098, 22.962]]}, "structure_relaxed_by_DFT": {"cell_angstrom": [[-9.492, 0.0, 0.0], [3.164, -10.96, 0.0], [0.0, 0.0, 28.462]], "elements": ["B", "B", "B", "B", "B", "B", "B", "B", "B", "B", "B", "B", "B", "B", "B", "B", "B", "B", "B", "B", "B", "B", "B", "B", "Zr", "Zr", "Zr", "Zr", "Zr", "Zr", "Zr", "Zr", "Zr", "Zr", "Zr", "Zr", "B", "B", "B", "B", "B", "B", "B", "B", "B", "B", "B", "B", "B", "B", "B", "B", "B", "B", "B", "B", "B", "B", "B", "B", "Zr", "Zr", "Zr", "Zr", "Zr", "Zr", "Zr", "Zr", "Zr", "Zr", "Zr", "Zr", "B", "B", "B", "B", "B", "B", "B", "B", "B", "B", "B", "B", "B", "B", "B", "B", "B", "B", "B", "B", "B", "B", "B", "B", "Zr", "Zr", "Zr", "Zr", "Zr", "Zr", "Zr", "Zr", "Zr", "Zr", "Zr", "Zr", "Ti", "Ti", "Ti", "Ti", "Ti", "Ti", "Ti", "Ti", "Ti", "Ti", "Ti", "N", "N", "N", "N", "N", "N", "N", "N", "N", "N", "N", "Ti", "Ti", "Ti", "Ti", "Ti", "Ti", "Ti", "Ti", "Ti", "Ti", "Ti", "N", "N", "N", "N", "N", "N", "N", "N", "N", "N", "N", "Ti", "Ti", "Ti", "Ti", "Ti", "Ti", "Ti", "Ti", "Ti", "Ti", "Ti", "N", "N", "N", "N", "N", "N", "N", "N", "N", "N", "N", "Ti", "Ti", "Ti", "Ti", "Ti", "Ti", "Ti", "Ti", "Ti", "Ti", "Ti", "N", "N", "N", "N", "N", "N", "N", "N", "N", "N", "N"], "positions_angstrom": [[-4.745, -6.394, 5.5], [-6.327, -3.653, 5.5], [-7.909, -0.913, 5.5], [-1.581, -6.394, 5.5], [-3.163, -3.653, 5.5], [-4.745, -0.913, 5.5], [-3.163, -9.134, 5.5], [1.583, -6.394, 5.5], [0.001, -3.653, 5.5], [-1.581, -0.913, 5.5], [0.001, -9.134, 5.5], [-6.327, -9.134, 5.5], [-3.165, -7.306, 5.5], [-4.747, -4.566, 5.5], [-6.328, -1.826, 5.5], [-0.001, -7.306, 5.5], [-1.583, -4.566, 5.5], [-3.165, -1.826, 5.5], [-1.583, -10.046, 5.5], [-6.328, -7.306, 5.5], [-7.91, -4.566, 5.5], [-0.001, -1.826, 5.5], [1.581, -10.046, 5.5], [-4.746, -10.046, 5.5], [-4.746, -8.22, 7.142], [-6.328, -5.48, 7.142], [-7.91, -2.74, 7.142], [-1.582, -8.22, 7.142], [-3.164, -5.48, 7.142], [-4.746, -2.74, 7.142], [-3.164, -10.96, 7.142], [1.582, -8.22, 7.142], [0.0, -5.48, 7.142], [-1.582, -2.74, 7.142], [0.0, -10.96, 7.142], [-6.328, -10.96, 7.142], [-4.746, -6.394, 8.954], [-6.328, -3.653, 8.954], [-7.91, -0.913, 8.954], [-1.582, -6.394, 8.954], [-3.164, -3.653, 8.954], [-4.746, -0.913, 8.954], [-3.164, -9.134, 8.954], [1.582, -6.394, 8.954], [0.0, -3.653, 8.954], [-1.582, -0.913, 8.954], [0.0, -9.134, 8.954], [-6.328, -9.134, 8.954], [-3.164, -7.307, 8.954], [-4.746, -4.567, 8.954], [-6.328, -1.827, 8.954], [0.0, -7.307, 8.954], [-1.582, -4.567, 8.954], [-3.164, -1.827, 8.954], [-1.582, -10.047, 8.954], [-6.328, -7.307, 8.954], [-7.91, -4.567, 8.954], [0.0, -1.827, 8.954], [1.582, -10.047, 8.954], [-4.746, -10.047, 8.954], [-4.734, -8.218, 10.727], [-6.32, -5.483, 10.732], [-7.917, -2.737, 10.733], [-1.564, -8.213, 10.73], [-3.153, -5.476, 10.734], [-4.758, -2.75, 10.735], [-6.334, -0.0, 10.729], [1.588, -8.219, 10.729], [0.013, -5.47, 10.735], [-1.593, -2.743, 10.734], [-3.182, -0.006, 10.731], [-0.012, -0.001, 10.727], [-4.714, -6.399, 12.508], [-6.343, -3.661, 12.523], [-7.94, -0.899, 12.502], [-1.532, -6.372, 12.508], [-3.185, -3.662, 12.526], [-4.785, -0.926, 12.522], [-3.125, -9.127, 12.477], [1.609, -6.394, 12.513], [-0.002, -3.636, 12.519], [-1.637, -0.918, 12.491], [0.0, -9.14, 12.511], [-6.315, -9.132, 12.485], [-3.108, -7.3, 12.491], [-4.743, -4.583, 12.519], [-6.355, -1.825, 12.513], [0.04, -7.293, 12.521], [-1.56, -4.557, 12.526], [-3.213, -1.847, 12.509], [-1.582, -10.039, 12.511], [-6.297, -7.32, 12.502], [-7.894, -4.558, 12.522], [-0.032, -1.82, 12.509], [1.543, -10.052, 12.477], [-4.758, -10.047, 12.486], [-4.576, -8.238, 14.164], [-6.29, -5.578, 14.279], [-7.947, -2.642, 14.279], [-1.447, -8.124, 14.274], [-3.083, -5.516, 14.229], [-4.871, -2.831, 14.304], [-6.406, 0.071, 14.212], [1.66, -8.29, 14.21], [0.126, -5.388, 14.304], [-1.661, -2.702, 14.23], [-3.3, -0.094, 14.274], [-0.169, 0.021, 14.163], [-5.689, -11.404, 16.687], [-9.938, -3.256, 16.72], [-7.116, -4.111, 16.72], [-8.111, -6.95, 16.727], [-8.856, -9.843, 16.71], [-9.61, -13.014, 16.723], [-10.953, -6.167, 16.723], [-11.708, -9.335, 16.71], [-2.959, -12.231, 16.726], [-13.787, -4.969, 16.718], [-5.383, -7.779, 16.687], [-4.879, -13.235, 16.587], [-9.088, -5.14, 16.604], [-6.192, -5.947, 16.587], [-7.084, -8.896, 16.482], [-7.717, -12.122, 16.236], [-11.863, -4.11, 16.421], [-9.99, -8.073, 16.552], [-10.573, -11.106, 16.552], [-5.146, -3.082, 16.604], [-12.849, -7.052, 16.242], [-3.988, -10.286, 16.482], [-4.097, -10.11, 18.686], [-4.939, -13.1, 18.721], [-5.205, -3.118, 18.723], [-6.132, -6.08, 18.721], [-6.974, -9.072, 18.687], [-7.78, -12.088, 18.688], [-9.029, -5.104, 18.724], [-9.905, -8.067, 18.703], [-10.659, -11.113, 18.702], [-11.864, -4.11, 18.697], [-12.783, -7.095, 18.688], [-5.956, -11.076, 18.675], [-9.977, -3.132, 18.722], [-7.117, -4.11, 18.735], [-8.023, -7.058, 18.731], [-8.818, -10.083, 18.708], [-9.671, -13.069, 18.727], [-10.891, -6.112, 18.727], [-11.745, -9.098, 18.708], [-3.048, -12.123, 18.731], [-13.749, -5.089, 18.722], [-5.116, -8.105, 18.674], [-5.967, -11.085, 20.798], [-9.994, -3.114, 20.798], [-7.117, -4.11, 20.798], [-7.98, -7.099, 20.798], [-8.843, -10.088, 20.798], [-9.706, -13.078, 20.798], [-10.856, -6.103, 20.798], [-11.719, -9.092, 20.798], [-3.09, -12.081, 20.798], [-13.733, -5.107, 20.798], [-5.104, -8.096, 20.798], [-4.96, -13.078, 20.798], [-8.987, -5.106, 20.798], [-6.11, -6.103, 20.798], [-6.973, -9.092, 20.798], [-7.836, -12.081, 20.798], [-11.863, -4.11, 20.798], [-9.85, -8.096, 20.798], [-10.713, -11.085, 20.798], [-5.248, -3.114, 20.798], [-12.726, -7.099, 20.798], [-4.097, -10.088, 20.798], [-4.097, -10.088, 22.91], [-4.96, -13.078, 22.91], [-5.248, -3.114, 22.91], [-6.11, -6.103, 22.91], [-6.973, -9.092, 22.91], [-7.836, -12.081, 22.91], [-8.987, -5.107, 22.91], [-9.85, -8.096, 22.91], [-10.713, -11.085, 22.91], [-11.863, -4.11, 22.91], [-12.726, -7.099, 22.91], [-5.967, -11.085, 22.91], [-9.994, -3.114, 22.91], [-7.117, -4.11, 22.91], [-7.98, -7.099, 22.91], [-8.843, -10.088, 22.91], [-9.706, -13.078, 22.91], [-10.856, -6.103, 22.91], [-11.719, -9.092, 22.91], [-3.09, -12.081, 22.91], [-13.733, -5.107, 22.91], [-5.104, -8.096, 22.91]]}, "notes_on_the_results": {"known_limit": "The work to part is the strained film's, while the metal's surface energy is the unstrained one. The contact angle, the cap on the work of adhesion and any interface energy therefore mix the two, and may be biased where the strain changes the film's area by over 5%, as it does in this cell. The size of that bias wasn't calculated. "}, "run_times": ["search of a film's placings with PET-MAD (196 atoms): 125 s on 16 vCPUs (Intel Xeon).", "r²SCAN+rVV10 relaxation of a slab, 5 runs (88 to 196 atoms): 67 to 1,413 s each on 16 vCPUs (AMD EPYC)."]}